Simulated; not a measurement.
{"property": "formation energy and charge levels of a defect in a 2D semiconductor or insulator", "host": "monolayer h-BN (honeycomb)", "formula": "BN", "defect": "Os on a site of N", "symbol": "Os_N", "series": ["Atoms on a site of N, in monolayer h-BN, with what is put in changing", "Monolayers with Os on the site of an anion, with the host changing"], "method": "Plane-wave PAW DFT in our DFT code, on a free-standing monolayer that repeats only in its plane, with no symmetry and no vibrations. r²SCAN+rVV10 made 58 rough relaxations in a cell of 50 sites at one k-point, from different sites, remade bonds, random moves and net spins, and from the lowest neutral shapes among 120 relaxations in a learned potential. The search had no starts from the learned potential PET-MAD. In 3,051 other cases its starts gave a neutral form over 0.1 eV (4% of a typical gap) below the other first starts' in 1.0%, and such a form of another defect in 2.4%. That test covered only neutral states. r²SCAN+rVV10 relaxed the lowest few at each charge in the main cell of 162 sites at Γ, and HSE06, which has no dispersion here, relaxed the lowest few of those, and each charge's shape at the next. r²SCAN+rVV10 also tried HSE06's lowest. rev-vdW-DF2 relaxed only r²SCAN+rVV10's lowest, or failing that HSE06's. Each of these three functionals has its own lattice, which is held. Forces were brought under 0.025 eV/Å. The charges from −2 to +2 were tried. The screened hybrid is a single point on HSE06's structure. It is r²SCAN with a share of exact exchange that follows the sheet's calculated screening, from 18% at short range to 100% at long range. Spin–orbit coupling is only in the values that name it, which are single points with any moment along the normal. Each listed charge's lowest state in the main cell was tested by our DFT code's search for lower electronic states. A charged cell is corrected to a lone defect by our own form of the dielectric-slab correction (after Komsa and others, Phys. Rev. X 4, 031044), with r²SCAN+rVV10's static polarisabilities and the far atoms' potentials.", "lab_check_and_known_error": "This kind missed its lab check for levels, sites and ionisation energies, and passed it for the type of doping. The levels were measured by tunnelling in Mo and W dichalcogenides on substrates, while these sheets are free, and are themselves uncertain by 0.1 to 0.35 eV. With spin–orbit shifts added, HSE06's one-electron levels missed 21 measured depths by 0.30 eV on average (14% of the gap, against a mark of 10%), mostly by being shallower, and ordered 87% of clearly different pairs rightly. Its charge transition levels missed 12 by 0.29 eV (15%), the screened hybrid's by 0.27 (14%), and both ordered only 55% rightly. HSE06 had the measured type of doping in 24 of 26 cases, and the site, shape or spin in 10 of 14, some of them measured on thicker crystals, and two hosts' ionisation energies missed by 3% on average. Before doubtful measurements were set aside those were 25 of 29, 10 of 15 and, for three hosts, 6%. No formation energy was checked against a measurement. In r²SCAN+rVV10, and mostly in Mo and W dichalcogenides, a cell about twice as large moved formation energies and levels by 0.02 eV on average (under 1% of the mean energy or gap), though a shallow carrier's can move by 0.2. In that functional VASP repeated 49 formation energies to 0.02 eV on average (0.7% of their mean size), and 99 levels to under 0.01 eV (0.3% of the gap). In 59 cases from across this kind, a search with three times the starts found an HSE06 state that was over 0.1 eV lower (4% of a typical gap) at 10 of 195 charges, by up to 0.85 eV, though at none in a Mo or W dichalcogenide.", "definitions": "A defect counts as named while its guests stay near their sites and no other atom leaves its own by most of a bond. Other defects of the same atoms, such as swaps, weren't searched in full. Charge transition levels are thermodynamic, between the lowest shapes and spins found at each charge, and include the weakly screened energy of charging a sheet in vacuum. Of the band gaps, only the screened hybrid's and G₀W₀'s have that energy too, so a level just beyond another method's edge (a negative depth) can be inside a free sheet's gap. The screened hybrid's depths can be a few tenths of an eV too large, as its gap is mostly wider than G₀W₀'s and lacks spin–orbit coupling. A substrate or a dielectric would narrow the gap, and make donors and acceptors shallower. A carrier spreads over the cell if its mean weight on the outer half of the atoms is over 60% of that on all. A charge that is only such a carrier isn't counted, and a method that doesn't hold a charge has no value for its levels. A defect that is positive at mid-gap acts as a donor, and one that is negative as an acceptor, while a neutral one may still be a deep trap. There two charges are given where a level lies within 0.1 eV, and a neutral defect's spread carrier counts as given up. The screening length is 2π times the in-plane polarisability. One-electron levels are Kohn–Sham eigenvalues above that method's valence band, aligned by the far atoms with no charge correction. They're among the ten bands on either side of the last filled one, less those that spread over the cell. Without spin or spin–orbit coupling each holds two electrons. HSE06's solid reservoirs have r²SCAN+rVV10's cells, which are scaled to its own minimum unless they hold layers, chains or molecules. In a limit that is rich in one of the host's elements, the monolayer sets the other's, and no further compound is considered. A method in which the monolayer is unstable against its elements has no such limits. Heights count from the bent sheet, and nearest atoms are in Å from the defect's middle, with z along the normal. Moments are Hirshfeld's. A small v is a vacancy.", "notes": ["The bottom of this sheet's conduction band is a weakly bound state near the vacuum level, so depths from it are less sure.", "HSE06 suits metals poorly, so its formation energies that rest on metallic Os are less sure, though the levels don't rest on that. In HSE06, r²SCAN+rVV10 and rev-vdW-DF2 that metal has a cohesion of about 7.5, 8.6 and 8.7 eV an atom.", "Os_N(+1) bends or strains the whole cell, so its energy depends on the cell's size.", "Os_N(-1) bends or strains the whole cell, so its energy depends on the cell's size.", "At the charge +2, HSE06 didn't hold a further hole at the defect.", "At the charge -2, HSE06 didn't hold a further electron at the defect."], "host_values": {"lattice_constants_Å": {"HSE06": [2.495], "r²SCAN+rVV10": [2.499], "rev-vdW-DF2": [2.509]}, "bonds_in_HSE06_Å": {"B–N": [1.44]}, "band_gap_eV": {"HSE06": 5.67, "screened hybrid": 7.72, "r²SCAN+rVV10": 5.21, "rev-vdW-DF2": 4.36, "r²SCAN+rVV10 with spin–orbit coupling": 5.21, "G₀W₀ from r²SCAN, on HSE06's structure": 7.34}, "valence_band_from_the_vacuum_eV": {"HSE06": -6.57, "screened hybrid": -7.85, "r²SCAN+rVV10": -6.04, "rev-vdW-DF2": -5.97, "r²SCAN+rVV10 with spin–orbit coupling": -6.04}, "static_screening_length_in_r²SCAN+rVV10_Å": 8.6, "formation_energy_eV_per_formula_unit": {"HSE06": -2.67, "r²SCAN+rVV10": -2.69, "rev-vdW-DF2": -2.55}}, "formation_energy_when_neutral_eV": {"caution": "Some of these results are doubtful; see the notes after them.", "from hcp Os and N₂ gas": {"HSE06": 8.82, "r²SCAN+rVV10": 9.29, "rev-vdW-DF2": 8.97}, "on the two limits": "They are lower bounds, since a guest's own compounds with the host's elements may form first, which can raise them by several eV.", "B-rich, with Os from hcp Os": {"HSE06": 6.15, "r²SCAN+rVV10": 6.61, "rev-vdW-DF2": 6.42}, "N-rich, with Os from hcp Os": {"HSE06": 8.82, "r²SCAN+rVV10": 9.29, "rev-vdW-DF2": 8.97}, "notes_on_the_results": {"caution": ["The defect bends or strains the whole cell, so its energies depend on the cell's size, and a substrate would change them."]}}, "charge_with_the_Fermi_level_at_mid_gap": {"HSE06": "0", "screened hybrid": "0", "r²SCAN+rVV10": "0", "rev-vdW-DF2": "0"}, "charges_stable_within_the_gap": {"HSE06": [1, 0, -1], "screened hybrid": [1, 0, -1]}, "charge_transition_levels": [{"transition": "(+1/0)", "from_the_vacuum_eV": {"HSE06": -6.02, "screened hybrid": -6.05, "r²SCAN+rVV10": -5.97, "rev-vdW-DF2": -6.16, "r²SCAN+rVV10 with spin–orbit coupling": -5.98}, "above_the_valence_band_eV": {"HSE06": 0.55, "screened hybrid": 1.79, "r²SCAN+rVV10": 0.07, "rev-vdW-DF2": -0.19, "r²SCAN+rVV10 with spin–orbit coupling": 0.06}, "below_the_conduction_band_eV": {"HSE06": 5.12, "screened hybrid": 5.93, "r²SCAN+rVV10": 5.14, "rev-vdW-DF2": 4.55, "r²SCAN+rVV10 with spin–orbit coupling": 5.14}}, {"transition": "(0/-1)", "from_the_vacuum_eV": {"HSE06": -2.87, "screened hybrid": -2.86, "r²SCAN+rVV10": -2.94, "rev-vdW-DF2": -3.29, "r²SCAN+rVV10 with spin–orbit coupling": -2.92}, "above_the_valence_band_eV": {"HSE06": 3.69, "screened hybrid": 4.99, "r²SCAN+rVV10": 3.1, "rev-vdW-DF2": 2.68, "r²SCAN+rVV10 with spin–orbit coupling": 3.12}, "below_the_conduction_band_eV": {"HSE06": 1.97, "screened hybrid": 2.73, "r²SCAN+rVV10": 2.11, "rev-vdW-DF2": 1.68, "r²SCAN+rVV10 with spin–orbit coupling": 2.09}}], "agreement_of_the_methods": "HSE06, r²SCAN+rVV10 and rev-vdW-DF2 agree on the sign of the formation energy from the elements, and span 0.47 eV, or 5% of the largest. HSE06, screened hybrid, r²SCAN+rVV10 and rev-vdW-DF2 agree on its charge at mid-gap. From the vacuum, the 4 functionals' (+1/0) levels span 0.19 eV, or 3% of HSE06's gap. From the vacuum, the 4 functionals' (0/-1) levels span 0.43 eV, or 8% of HSE06's gap.", "states": [{"charge": 1, "method": "HSE06", "net_spin_μB": 2, "structure": "One Os lies 1.49 Å along the normal and 0.11 Å sideways from a site of N, with 3 B at 2.02 (×2) and 2.11 Å. The sheet bends by 0.7 Å across the cell.", "largest_moments_μB": ["Os 1.80"], "Bader_charges_e": ["Os -0.41"], "one_electron_levels_in_the_gap_eV": {"HSE06": ["2.66: up, empty, 65% on Os, 27% on B, 8% on N", "3.84: up, empty, 47% on Os, 35% on B, 17% on N", "3.90: up, empty, 46% on Os, 35% on B, 19% on N", "4.99: up, empty, 63% on B, 20% on N, 17% on Os", "1.48 (×2): down, empty, 74% on Os, 15% on B, 12% on N", "3.02: down, empty, 70% on Os, 23% on B, 7% on N", "4.17: down, empty, 48% on Os, 34% on B, 18% on N", "4.46: down, empty, 43% on Os, 37% on B, 20% on N", "5.07: down, empty, 59% on B, 21% on N, 20% on Os"], "r²SCAN+rVV10 with spin–orbit coupling": ["0.38: empty", "0.71: empty", "2.00: empty", "2.25: empty", "3.16: empty", "3.46: empty", "3.52: empty", "3.88: empty", "4.41: empty", "4.49: empty", "5.04 (×3): empty", "5.07: empty", "5.19 (×2): empty"]}, "charge_correction_eV": 0.95, "nearest_atoms": ["Os 0.00 0.06 2.12", "B 0.00 -1.61 0.83", "B -1.41 0.71 0.82", "B 1.41 0.72 0.82", "N 1.26 -2.23 0.57", "N -1.26 -2.23 0.57", "N -2.54 -0.06 0.47", "N 2.54 -0.06 0.47", "N -1.27 2.12 0.59", "N 1.27 2.12 0.59", "B 0.00 2.84 0.53", "B 2.52 -1.51 0.45", "B -2.52 -1.51 0.45"]}, {"charge": 0, "method": "HSE06", "net_spin_μB": 1, "structure": "One Os lies 1.50 Å along the normal from a site of N, with 3 B at 2.00 (×2) and 2.01 Å. The sheet bends by 0.7 Å across the cell.", "largest_moments_μB": ["Os 0.93"], "Bader_charges_e": ["Os -0.68"], "one_electron_levels_in_the_gap_eV": {"HSE06": ["0.04: up, filled, 52% on Os, 36% on N, 13% on B", "0.41: up, filled, 46% on Os, 34% on N, 19% on B", "0.73: up, filled, 72% on Os, 15% on N, 14% on B", "4.05: up, empty, 71% on Os, 23% on B, 6% on N", "5.16: up, empty, 44% on Os, 36% on B, 19% on N", "5.20: up, empty, 43% on Os, 37% on B, 20% on N", "0.83: down, filled, 51% on Os, 25% on N, 24% on B", "1.07: down, filled, 73% on Os, 15% on B, 12% on N", "3.21: down, empty, 72% on Os, 19% on B, 9% on N", "4.24: down, empty, 73% on Os, 21% on B, 6% on N", "5.34: down, empty, 42% on Os, 37% on B, 21% on N", "5.41: down, empty, 42% on Os, 37% on B, 22% on N"], "r²SCAN+rVV10 with spin–orbit coupling": ["0.10: filled", "0.38: filled", "0.71: filled", "0.97: filled", "1.14: filled", "2.06: empty", "3.30: empty", "3.45: empty", "4.39: empty", "4.54: empty", "4.65: empty", "4.79: empty"]}, "nearest_atoms": ["Os 0.00 0.00 2.19", "B 0.00 -1.54 0.90", "B -1.36 0.78 0.94", "B 1.37 0.78 0.97", "N 1.26 -2.18 0.52", "N -1.26 2.17 0.54", "N -1.26 -2.19 0.56", "N 1.26 2.18 0.57", "N -2.53 0.00 0.60", "N 2.54 0.00 0.61", "B 0.00 2.88 0.47", "B 2.50 -1.45 0.49", "B -2.50 -1.45 0.51"]}, {"charge": -1, "method": "HSE06", "net_spin_μB": 0, "structure": "One Os lies 1.49 Å along the normal from a site of N, with 3 B at 1.95 Å. The sheet bends by 0.8 Å across the cell.", "Bader_charges_e": ["Os -0.96"], "one_electron_levels_in_the_gap_eV": {"HSE06": ["0.52: filled, 85% on N, 15% on B", "0.80 (×2): filled, 38% on Os, 32% on B, 30% on N", "2.14: filled, 50% on Os, 33% on B, 17% on N", "2.81 (×2): filled, 71% on Os, 19% on B, 10% on N", "5.31: empty, 67% on Os, 22% on B, 11% on N"], "r²SCAN+rVV10 with spin–orbit coupling": ["0.52 (×2): filled", "0.69 (×2): filled", "0.80 (×2): filled", "1.95 (×2): filled", "2.60 (×2): filled", "2.90 (×2): filled", "4.63 (×2): empty"]}, "charge_correction_eV": 0.9, "nearest_atoms": ["Os 0.00 0.00 2.27", "B -1.33 0.77 1.07", "B 0.00 -1.54 1.08", "B 1.33 0.77 1.08", "N -1.26 2.19 0.63", "N 2.53 0.00 0.63", "N 1.26 2.19 0.63", "N -2.53 0.00 0.63", "N 1.26 -2.19 0.63", "N -1.26 -2.19 0.63", "B 0.00 2.87 0.53", "B 2.49 -1.44 0.54", "B -2.49 -1.44 0.54"]}], "run_times": ["r²SCAN+rVV10 single point in our DFT code (50 atoms): 9 s on 4 vCPUs (AMD EPYC).", "r²SCAN+rVV10 rough relaxations of the search, up to eight in turn, in our DFT code, 17 runs (50 atoms): 35 to 3,722 s each on 4 vCPUs (AMD EPYC 9755).", "relaxations with a learned potential, and not DFT (50 atoms): 11 s on one shared H100.", "r²SCAN+rVV10 single point in our DFT code, 5 runs (162 atoms): 28 to 169 s each on 16 vCPUs (AMD EPYC, AMD EPYC 9755).", "r²SCAN+rVV10 relaxation in our DFT code, 6 runs (162 atoms): 173 to 1,784 s each on 16 vCPUs (AMD EPYC 9755).", "HSE06 single point in our DFT code (162 atoms): 16 s on one H200.", "HSE06 relaxation in our DFT code, 5 runs (162 atoms): 16 to 55 s each on one H100.", "HSE06 search for a lower electronic state in our DFT code, 3 runs (162 atoms): 35 to 70 s each on one H100.", "r²SCAN+rVV10 search for a lower electronic state in our DFT code, 3 runs (162 atoms): 391 to 531 s each on 16 vCPUs (AMD EPYC 9755).", "screened hybrid single point in our DFT code (162 atoms): 33 s on one H200.", "screened hybrid single point with a search for a lower electronic state in our DFT code, 3 runs (162 atoms): 49 to 202 s each on one H100.", "rev-vdW-DF2 single point in our DFT code (162 atoms): 27 s on 16 vCPUs (AMD EPYC).", "rev-vdW-DF2 relaxation with a search for a lower electronic state in our DFT code, 3 runs (162 atoms): 151 to 616 s each on 16 vCPUs (AMD EPYC 9755, Intel Xeon 6975P-C).", "r²SCAN+rVV10 spin–orbit single point in our DFT code (162 atoms): 14 s on one H200.", "r²SCAN+rVV10 spin–orbit single point with a search for a lower electronic state in our DFT code, 3 runs (162 atoms): 29 to 33 s each on one H100."]}